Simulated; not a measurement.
{"formula": "Na3Tl3IrO8", "space_group": "R-3m", "property": "Bader charges", "method": {"name": "r²SCAN, with Bader's analysis of the density", "program": "our DFT code", "known_error": "In our tests on over 100 crystals, our DFT code's and VASP's mean charges of an element differed by 0.01 e in the median, and by about 0.3 e at most, in perchlorates, where our DFT code's match a calculation with all the electrons."}, "notes": ["Sites are numbered by element in the order of the structure's list, and are given only where an element's atoms differ by 0.05 e or more.", "A Bader charge is not an oxidation state: in a salt it's usually smaller, and in an alloy it also counts how the atoms share the space.", "Our own script averages the atoms' charges, and gives any maximum of the density on a bond between two like atoms of a non-metal or metalloid to those atoms.", "Electrons between the atoms, as in an electride, count as an atom's unless the density has a maximum there.", "The values leave out spin–orbit coupling.", "The remaining notes are on the crystal's structure and ground state.", "Without a U, r²SCAN can turn an insulating oxide or halide with moments into a metal.", "The magnetic orders were compared without spin–orbit coupling, which is strong on Ir, and can change which is lowest.", "r²SCAN can give a metal moments that are too large, or that the real one lacks, and can choose the wrong order."], "caution": "The crystal's structure or ground state is in some doubt; see the notes after the results.", "values": {"mean_charges_e": {"Na": 0.88, "Tl": 1.43, "Ir": 1.89, "O": -1.1}, "charges_of_unlike_sites_e": {"O1": -1.17, "O2": -1.08}, "mean_basin_volumes_Å3": {"Na": 8.3, "Tl": 17.7, "Ir": 11.8, "O": 14.7}}, "structure": {"cell": {"a": 6.705, "c": 16.248}, "sites": [["Na", "9d", 0.5, 0, 0.5], ["Tl", "9e", 0.5, 0, 0], ["Ir", "3a", 0, 0, 0], ["O", "6c", 0, 0, 0.2565], ["O", "18h", 0.1434, 0.8566, 0.0667]], "relaxed_in": "r²SCAN", "starting_structure": "a calculated one from the Alexandria database"}, "ground_state": {"method": "r²SCAN", "program": "our DFT code", "energy_above_hull_meV_per_atom": 8, "magnetic_order": "ferromagnetic", "kind_of_order_is_decided_in_this_method": false}, "notes_on_the_results": {"notes": ["The remaining notes are on the crystal's structure and ground state.", "The magnetic order is undecided, since the lowest states are too close to rank with confidence.", "The Ir ions lie on a symmetry axis and, by a rough count from the net moment, may have their d level partly filled. Uniform strains that split it led to no clearly lower state, but no run started from a Jahn–Teller distortion that alternates from ion to ion. So r²SCAN could have missed a gap that needs such a distortion, or an order of the orbitals or charges.", "Spin–orbit coupling takes the ground state's density of states at the Fermi level from 0.25 to 0.34 per eV per atom.", "Spin–orbit coupling takes the ground state's largest spin moment from 0.52 to 0.35 μB."]}, "run_times": {"this_property": ["Our DFT code, r²SCAN single point with Bader charges (15 atoms, 8×8×8 k-mesh, spin-polarised): 1.9 min on 16 vCPUs (Intel Xeon)."]}}